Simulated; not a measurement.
{"formula": "Y5CoSe4", "space_group": "I4/m", "property": "band gap", "method": {"name": "HSE06, without phonons or spin–orbit coupling", "program": "dft", "known_error": "In our tests on 44 magnetic insulators of 3d metals, HSE06 missed the measured gap, mostly an edge of absorption, by 0.7 eV on average, and was usually too wide."}, "notes": ["Whether the gap is direct is judged in the zone of the magnetic cell, which is twice as large as the crystal's primitive cell and folds its bands.", "HSE06 can open a false gap in a magnetic chalcogenide, pnictide or intermetallic compound of V, Cr, Fe, Co or Ni that is really a metal, or make a real gap far too wide: in one of our tests three times the measured one.", "The remaining notes are on the crystal's structure and ground state.", "r²SCAN can give a metal moments that are too large, or that the real one lacks, and can choose the wrong order."], "caution": "The crystal's structure or ground state is in some doubt; see the notes after the results.", "structure": {"cell": {"a": 9.137, "c": 5.81}, "sites": [["Y", "2a", 0, 0, 0], ["Y", "8h", 0.2308, 0.4099, 0], ["Co", "2b", 0, 0, 0.5], ["Se", "8h", 0.0938, 0.6939, 0]], "relaxed_in": "r²SCAN", "starting_structure": "a calculated one from the Alexandria database"}, "values": {"band_gap_eV": 0.2, "gap_type": "indirect", "least_direct_gap_eV": 0.42}, "ground_state": {"method": "r²SCAN", "program": "dft", "energy_above_hull_meV_per_atom": 30, "band_gap_eV": 0.0, "magnetic_order": "antiferromagnetic"}, "notes_on_the_results": {"notes": ["The remaining notes are on the crystal's structure and ground state.", "The ground state's bands, in r²SCAN, touch or overlap only slightly, and that functional can close a real gap."]}, "run_times": {"this_property": ["HSE06 single point with band energies, 5 runs (20 atoms, 24 k-points, spin-polarised): from 94 s to 1.8 min (both of those: bands at 7 k-points) on 32 vCPUs (AMD EPYC), summing to 8.5 min.", "PBEsol+U single point, 2 runs (20 atoms, 6 k-points, spin-polarised): 18 to 22 s each on 4 vCPUs (AMD EPYC).", "PBEsol+U search for the lowest filling of the orbitals (20 atoms, 6 k-points, spin-polarised, light settings): 74 s on 4 vCPUs (AMD EPYC).", "Together these used 4.7 vCPU-hours."]}}